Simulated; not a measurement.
{"series": "Fluorite oxides with 1 Si on cation sites and 2 uncompensated anion vacancies, in a cell of 32 formula units, stress-free", "what_changes": "the host", "about": "These values are gathered from the members' own records, and the series may have further members that aren't given here. A pair of members is compared in the methods that have both. The methods disagree on it if two put it in opposite orders, each by more than any stated margin, and it's otherwise too close to tell if one is within that margin. Signs are counted likewise. A percentage is null where the mean size is within the margin. Agreement between methods doesn't show that they're right.", "quantities": [{"quantity": "the monoclinic (P2₁/c) phase's energy over the polar phase's, in meV per formula unit", "methods_and_checks": ["DFT, from structures that the learned potential PET-MAD proposed. Each semilocal functional has its own relaxations, and any other method is a single point on those of r²SCAN+rVV10. The nearest checks against measurements follow, for r²SCAN+rVV10. The tetragonal phase's energy over the monoclinic's at 0 K, against the heats of that change in hot HfO2 and ZrO2: 28% too high on 2 values (mark 30%); the change is 98% off. This missed our marks. Whether the dopants with which one lab found a high remanent polarisation (Y, La, Sr, Ba, Nd, Sm and Er) favour polar over monoclinic HfO2, at 6.25%, more than those with a low one (Al, Ga, In, Mg, Co and Ni): 42 of 42 pairs go the right way. This met our marks. The order within either group wasn't tested. Which way HfO2's phases move with more Y, Sr, Ba, Mg or Ce, against experiment: 5 of 6 go the right way. This met our marks. The wrong one is Mg's."], "members": [{"member": "Hf0.5Zr0.5O2", "r²SCAN+rVV10": -19.6, "r²SCAN": -36.2, "PBEsol": -34.9, "LDA": -23.3, "HSE06": -46.2}, {"member": "HfO2", "r²SCAN+rVV10": -58.3, "r²SCAN": -79.1, "PBEsol": -74.0, "LDA": -59.5, "HSE06": -87.3}, {"member": "ZrO2", "r²SCAN+rVV10": -29.6, "r²SCAN": -47.6, "PBEsol": -46.3, "LDA": -31.5, "HSE06": -59.6}], "agreement": {"margin": 2.0, "all methods": {"on_each_member's_sign": {"agree": 3, "disagree": 0}, "on_each_pair's_order": {"agree": 3, "disagree": 0}}, "r²SCAN against r²SCAN+rVV10": {"on_each_member's_sign": {"agree": 3, "disagree": 0}, "on_each_pair's_order": {"agree": 3, "disagree": 0}, "mean_difference": -18.5, "mean_absolute_difference_as_percent_of_the_mean_size": 51.5, "mean_absolute_difference_in_changes_between_members_as_percent_of_their_mean_size": 10.9}, "PBEsol against r²SCAN+rVV10": {"on_each_member's_sign": {"agree": 3, "disagree": 0}, "on_each_pair's_order": {"agree": 3, "disagree": 0}, "mean_difference": -15.9, "mean_absolute_difference_as_percent_of_the_mean_size": 44.4, "mean_absolute_difference_in_changes_between_members_as_percent_of_their_mean_size": 3.6}, "LDA against r²SCAN+rVV10": {"on_each_member's_sign": {"agree": 3, "disagree": 0}, "on_each_pair's_order": {"agree": 3, "disagree": 0}, "mean_difference": -2.27, "mean_absolute_difference_as_percent_of_the_mean_size": 6.3, "mean_absolute_difference_in_changes_between_members_as_percent_of_their_mean_size": 6.5}, "HSE06 against r²SCAN+rVV10": {"on_each_member's_sign": {"agree": 3, "disagree": 0}, "on_each_pair's_order": {"agree": 3, "disagree": 0}, "mean_difference": -28.5, "mean_absolute_difference_as_percent_of_the_mean_size": 79.6, "mean_absolute_difference_in_changes_between_members_as_percent_of_their_mean_size": 8.8}}}, {"quantity": "the tetragonal (P4₂/nmc) phase's energy over the polar phase's, in meV per formula unit", "methods_and_checks": ["DFT, from structures that the learned potential PET-MAD proposed. Each semilocal functional has its own relaxations, and any other method is a single point on those of r²SCAN+rVV10. The nearest checks against measurements follow, for r²SCAN+rVV10. The tetragonal phase's energy over the monoclinic's at 0 K, against the heats of that change in hot HfO2 and ZrO2: 28% too high on 2 values (mark 30%); the change is 98% off. This missed our marks. Whether the dopants with which one lab found a high remanent polarisation (Y, La, Sr, Ba, Nd, Sm and Er) favour polar over monoclinic HfO2, at 6.25%, more than those with a low one (Al, Ga, In, Mg, Co and Ni): 42 of 42 pairs go the right way. This met our marks. The order within either group wasn't tested. Which way HfO2's phases move with more Y, Sr, Ba, Mg or Ce, against experiment: 5 of 6 go the right way. This met our marks. The wrong one is Mg's."], "members": [{"member": "Hf0.5Zr0.5O2", "note": "Its own record lists a doubt. Of the Hf and Zr that could have eight bonds in the tetragonal cell, fewer keep them in r²SCAN (52%) than in r²SCAN+rVV10 (100%). So that cell has distorted there, and part of the difference between the functionals is one of structure.", "r²SCAN+rVV10": 18.3, "PBEsol": 24.8, "LDA": 11.3, "HSE06": 20.6}, {"member": "HfO2", "note": "Its own record lists a doubt. Of the Hf and Zr that could have eight bonds in the tetragonal cell, fewer keep them in r²SCAN (39%) than in r²SCAN+rVV10 (99%). So that cell has distorted there, and part of the difference between the functionals is one of structure.", "r²SCAN+rVV10": 35.0, "PBEsol": 35.6, "LDA": 28.0, "HSE06": 30.1}, {"member": "ZrO2", "r²SCAN+rVV10": -12.0, "r²SCAN": -8.3, "PBEsol": -5.9, "LDA": -22.2, "HSE06": -7.6}]}, {"quantity": "the polar phase's gap, in eV", "methods_and_checks": ["DFT, from structures that the learned potential PET-MAD proposed. Each semilocal functional has its own relaxations, and any other method is a single point on those of r²SCAN+rVV10. The gap counts a defect's level. The nearest checks against measurements follow. The HSE06 gap, against a film of Hf0.5Zr0.5O2: 6% too high on 1 value (mark 10%). This met our marks."], "members": [{"member": "Hf0.5Zr0.5O2", "r²SCAN+rVV10": 1.6, "r²SCAN": 1.56, "PBEsol": 1.33, "LDA": 1.33, "HSE06": 2.15}, {"member": "HfO2", "r²SCAN+rVV10": 1.5, "r²SCAN": 1.5, "PBEsol": 1.17, "LDA": 1.1, "HSE06": 2.1}, {"member": "ZrO2", "r²SCAN+rVV10": 1.25, "r²SCAN": 1.26, "PBEsol": 0.92, "LDA": 0.87, "HSE06": 1.86}], "agreement": {"margin": 0.03, "all methods": {"on_each_member's_sign": {"agree": 3, "disagree": 0}, "on_each_pair's_order": {"agree": 3, "disagree": 0}}, "r²SCAN against r²SCAN+rVV10": {"on_each_member's_sign": {"agree": 3, "disagree": 0}, "on_each_pair's_order": {"agree": 3, "disagree": 0}, "mean_difference": -0.01, "mean_absolute_difference_as_percent_of_the_mean_size": 1.1, "mean_absolute_difference_in_changes_between_members_as_percent_of_their_mean_size": 14.3}, "PBEsol against r²SCAN+rVV10": {"on_each_member's_sign": {"agree": 3, "disagree": 0}, "on_each_pair's_order": {"agree": 3, "disagree": 0}, "mean_difference": -0.31, "mean_absolute_difference_as_percent_of_the_mean_size": 21.4, "mean_absolute_difference_in_changes_between_members_as_percent_of_their_mean_size": 17.1}, "LDA against r²SCAN+rVV10": {"on_each_member's_sign": {"agree": 3, "disagree": 0}, "on_each_pair's_order": {"agree": 3, "disagree": 0}, "mean_difference": -0.35, "mean_absolute_difference_as_percent_of_the_mean_size": 24.1, "mean_absolute_difference_in_changes_between_members_as_percent_of_their_mean_size": 37.1}, "HSE06 against r²SCAN+rVV10": {"on_each_member's_sign": {"agree": 3, "disagree": 0}, "on_each_pair's_order": {"agree": 3, "disagree": 0}, "mean_difference": 0.587, "mean_absolute_difference_as_percent_of_the_mean_size": 40.5, "mean_absolute_difference_in_changes_between_members_as_percent_of_their_mean_size": 17.1}}}, {"quantity": "the barrier to uniform reversal by the tetragonal structure, in meV per formula unit", "methods_and_checks": ["DFT, from structures that the learned potential PET-MAD proposed. Each semilocal functional has its own relaxations, and any other method is a single point on those of r²SCAN+rVV10. A barrier is its top over the starting state, so it leaves out the larger climb from any lower structure on the way. Barriers have no measured values. The nearest checks against measurements follow, for r²SCAN+rVV10. The steepest slope of a uniform reversal's energy against its polarisation, on the route where it's least, against the coercive fields along c of (111) HfO2 films with Ce, Y or Zr: 7.7 times as large on 5 values (mark 50%). This missed our marks. Films switch by nuclei and moving walls."], "members": [{"member": "Hf0.5Zr0.5O2", "r²SCAN+rVV10": 39.5, "r²SCAN": 36.1, "PBEsol": 39.4, "LDA": 39.8, "HSE06": 32.8}, {"member": "HfO2", "r²SCAN+rVV10": 63.2, "r²SCAN": 57.9, "PBEsol": 64.3, "LDA": 68.3, "HSE06": 53.7}, {"member": "ZrO2", "r²SCAN+rVV10": 25.1, "r²SCAN": 21.2, "PBEsol": 30.5, "LDA": 33.2, "HSE06": 20.8}], "agreement": {"margin": 2.0, "all methods": {"on_each_member's_sign": {"agree": 3, "disagree": 0}, "on_each_pair's_order": {"agree": 3, "disagree": 0}}, "r²SCAN against r²SCAN+rVV10": {"on_each_member's_sign": {"agree": 3, "disagree": 0}, "on_each_pair's_order": {"agree": 3, "disagree": 0}, "mean_difference": -4.2, "mean_absolute_difference_as_percent_of_the_mean_size": 9.9, "mean_absolute_difference_in_changes_between_members_as_percent_of_their_mean_size": 5.0}, "PBEsol against r²SCAN+rVV10": {"on_each_member's_sign": {"agree": 3, "disagree": 0}, "on_each_pair's_order": {"agree": 3, "disagree": 0}, "mean_difference": 2.13, "mean_absolute_difference_as_percent_of_the_mean_size": 5.2, "mean_absolute_difference_in_changes_between_members_as_percent_of_their_mean_size": 14.4}, "LDA against r²SCAN+rVV10": {"on_each_member's_sign": {"agree": 3, "disagree": 0}, "on_each_pair's_order": {"agree": 3, "disagree": 0}, "mean_difference": 4.5, "mean_absolute_difference_as_percent_of_the_mean_size": 10.6, "mean_absolute_difference_in_changes_between_members_as_percent_of_their_mean_size": 20.5}, "HSE06 against r²SCAN+rVV10": {"on_each_member's_sign": {"agree": 3, "disagree": 0}, "on_each_pair's_order": {"agree": 3, "disagree": 0}, "mean_difference": -6.83, "mean_absolute_difference_as_percent_of_the_mean_size": 16.0, "mean_absolute_difference_in_changes_between_members_as_percent_of_their_mean_size": 13.6}}}, {"quantity": "the barrier to uniform reversal across the cation planes, in meV per formula unit", "methods_and_checks": ["DFT, from structures that the learned potential PET-MAD proposed. Each semilocal functional has its own relaxations, and any other method is a single point on those of r²SCAN+rVV10. A barrier is its top over the starting state, so it leaves out the larger climb from any lower structure on the way. Barriers have no measured values. The nearest checks against measurements follow, for r²SCAN+rVV10. The steepest slope of a uniform reversal's energy against its polarisation, on the route where it's least, against the coercive fields along c of (111) HfO2 films with Ce, Y or Zr: 7.7 times as large on 5 values (mark 50%). This missed our marks. Films switch by nuclei and moving walls."], "members": [{"member": "Hf0.5Zr0.5O2", "r²SCAN+rVV10": 140.3, "r²SCAN": 150.4, "PBEsol": 140.7, "LDA": 138.7, "HSE06": 165.5}, {"member": "HfO2", "r²SCAN+rVV10": 163.3, "r²SCAN": 177.8, "PBEsol": 161.4, "LDA": 153.5, "HSE06": 194.2}, {"member": "ZrO2", "r²SCAN+rVV10": 127.3, "r²SCAN": 141.8, "PBEsol": 128.1, "LDA": 119.3, "HSE06": 161.5}], "agreement": {"margin": 2.0, "all methods": {"on_each_member's_sign": {"agree": 3, "disagree": 0}, "on_each_pair's_order": {"agree": 3, "disagree": 0}}, "r²SCAN against r²SCAN+rVV10": {"on_each_member's_sign": {"agree": 3, "disagree": 0}, "on_each_pair's_order": {"agree": 3, "disagree": 0}, "mean_difference": 13.0, "mean_absolute_difference_as_percent_of_the_mean_size": 9.1, "mean_absolute_difference_in_changes_between_members_as_percent_of_their_mean_size": 12.2}, "PBEsol against r²SCAN+rVV10": {"on_each_member's_sign": {"agree": 3, "disagree": 0}, "on_each_pair's_order": {"agree": 3, "disagree": 0}, "mean_difference": -0.233, "mean_absolute_difference_as_percent_of_the_mean_size": 0.7, "mean_absolute_difference_in_changes_between_members_as_percent_of_their_mean_size": 7.5}, "LDA against r²SCAN+rVV10": {"on_each_member's_sign": {"agree": 3, "disagree": 0}, "on_each_pair's_order": {"agree": 3, "disagree": 0}, "mean_difference": -6.47, "mean_absolute_difference_as_percent_of_the_mean_size": 4.5, "mean_absolute_difference_in_changes_between_members_as_percent_of_their_mean_size": 22.8}, "HSE06 against r²SCAN+rVV10": {"on_each_member's_sign": {"agree": 3, "disagree": 0}, "on_each_pair's_order": {"agree": 3, "disagree": 0}, "mean_difference": 30.1, "mean_absolute_difference_as_percent_of_the_mean_size": 21.0, "mean_absolute_difference_in_changes_between_members_as_percent_of_their_mean_size": 25.0}}}, {"quantity": "the polarisation that reverses by the tetragonal structure, in μC/cm²", "methods_and_checks": ["DFT, from structures that the learned potential PET-MAD proposed. Each semilocal functional has its own relaxations, and any other method is a single point on those of r²SCAN+rVV10. The nearest checks against measurements follow, for r²SCAN+rVV10. The polarisation by the tetragonal route, against spontaneous ones inferred from Y-doped HfO2 films: 12% off on 3 values (mark 20%). This met our marks. That polarisation, against √3 times the remanent one of (111) HfO2 films with Ce, Y or Zr: 2.1 times as large on 5 values (mark 20%); the changes are 46% off; 2 of 2 go the right way. This missed our marks. A remanent value counts only the part of a film that is polar and switches."], "members": [{"member": "Hf0.5Zr0.5O2", "r²SCAN+rVV10": 51.5, "r²SCAN": 48.9, "PBEsol": 52.5, "LDA": 55.1}, {"member": "HfO2", "r²SCAN+rVV10": 51.3, "r²SCAN": 49.2, "PBEsol": 51.8, "LDA": 54.5}, {"member": "ZrO2", "r²SCAN+rVV10": 49.8, "r²SCAN": 47.8, "PBEsol": 51.1, "LDA": 53.2}], "agreement": {"margin": 0.3, "all methods": {"on_each_member's_sign": {"agree": 3, "disagree": 0}, "on_each_pair's_order": {"agree": 2, "disagree": 0, "too_close_to_tell": 1}}, "r²SCAN against r²SCAN+rVV10": {"on_each_member's_sign": {"agree": 3, "disagree": 0}, "on_each_pair's_order": {"agree": 2, "disagree": 0, "too_close_to_tell": 1}, "mean_difference": -2.23, "mean_absolute_difference_as_percent_of_the_mean_size": 4.4, "mean_absolute_difference_in_changes_between_members_as_percent_of_their_mean_size": 35.3}, "PBEsol against r²SCAN+rVV10": {"on_each_member's_sign": {"agree": 3, "disagree": 0}, "on_each_pair's_order": {"agree": 2, "disagree": 0, "too_close_to_tell": 1}, "mean_difference": 0.933, "mean_absolute_difference_as_percent_of_the_mean_size": 1.8, "mean_absolute_difference_in_changes_between_members_as_percent_of_their_mean_size": 47.1}, "LDA against r²SCAN+rVV10": {"on_each_member's_sign": {"agree": 3, "disagree": 0}, "on_each_pair's_order": {"agree": 2, "disagree": 0, "too_close_to_tell": 1}, "mean_difference": 3.4, "mean_absolute_difference_as_percent_of_the_mean_size": 6.7, "mean_absolute_difference_in_changes_between_members_as_percent_of_their_mean_size": 23.5}}}, {"quantity": "the polarisation that reverses across the cation planes, in μC/cm²", "methods_and_checks": ["DFT, from structures that the learned potential PET-MAD proposed. Each semilocal functional has its own relaxations, and any other method is a single point on those of r²SCAN+rVV10. The nearest checks against measurements follow, for r²SCAN+rVV10. The polarisation by the tetragonal route, against spontaneous ones inferred from Y-doped HfO2 films: 12% off on 3 values (mark 20%). This met our marks. That polarisation, against √3 times the remanent one of (111) HfO2 films with Ce, Y or Zr: 2.1 times as large on 5 values (mark 20%); the changes are 46% off; 2 of 2 go the right way. This missed our marks. A remanent value counts only the part of a film that is polar and switches."], "members": [{"member": "Hf0.5Zr0.5O2", "r²SCAN+rVV10": 68.6, "r²SCAN": 70.0, "PBEsol": 68.4, "LDA": 68.3}, {"member": "HfO2", "r²SCAN+rVV10": 72.2, "r²SCAN": 73.5, "PBEsol": 71.8, "LDA": 71.3}, {"member": "ZrO2", "r²SCAN+rVV10": 70.6, "r²SCAN": 72.1, "PBEsol": 70.3, "LDA": 70.0}], "agreement": {"margin": 0.3, "all methods": {"on_each_member's_sign": {"agree": 3, "disagree": 0}, "on_each_pair's_order": {"agree": 3, "disagree": 0}}, "r²SCAN against r²SCAN+rVV10": {"on_each_member's_sign": {"agree": 3, "disagree": 0}, "on_each_pair's_order": {"agree": 3, "disagree": 0}, "mean_difference": 1.4, "mean_absolute_difference_as_percent_of_the_mean_size": 2.0, "mean_absolute_difference_in_changes_between_members_as_percent_of_their_mean_size": 5.6}, "PBEsol against r²SCAN+rVV10": {"on_each_member's_sign": {"agree": 3, "disagree": 0}, "on_each_pair's_order": {"agree": 3, "disagree": 0}, "mean_difference": -0.3, "mean_absolute_difference_as_percent_of_the_mean_size": 0.4, "mean_absolute_difference_in_changes_between_members_as_percent_of_their_mean_size": 5.6}, "LDA against r²SCAN+rVV10": {"on_each_member's_sign": {"agree": 3, "disagree": 0}, "on_each_pair's_order": {"agree": 3, "disagree": 0}, "mean_difference": -0.6, "mean_absolute_difference_as_percent_of_the_mean_size": 0.9, "mean_absolute_difference_in_changes_between_members_as_percent_of_their_mean_size": 16.7}}}]}